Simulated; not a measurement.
{"material": "amorphous Ge₄₀As₁₃S₂₄Se₂₃", "family": "selector and phase-change alloys", "design": {"base": "Ge", "second": "S", "second_percent": 24, "third": "As", "third_percent": 13, "fourth": "Se", "fourth_percent": 23}, "nominal_atomic_percent": {"As": 13.0, "Ge": 40.0, "S": 24.0, "Se": 23.0}, "method": "One cell of this glass, which learned potentials quenched from the melt and DFT then relaxed. One cell's values scatter about the glass's. The melts were cooled under a load, which was chosen to bring six trial glasses near their measured densities. So fast a quench leaves more disorder than a real glass has, and the composition may really crystallise or unmix. VASP then calculated the cells in r²SCAN+rVV10 at one k-point, without spin. A cell counts as relaxed if no force is over 0.15 eV/Å. A learned potential proposes how the ions follow a strain or a field, and directions in which it slides are pinned. That can leave one cell's modulus a fifth too high. The moduli are Voigt's averages, an upper bound. Neighbours are counted within 0.4 Å of the sum of their covalent radii but not across four-membered rings, and their means are over the atoms. The mean bond length averages each kind of bond's median. The formation energy is from the elements' crystals and molecules, whose runs had their own cutoff and k-meshes, with no correction. The electrons' responses are plain r²SCAN's. The spectrum is of independent electrons on a finer mesh, with the empty bands raised by HSE06's shift. Tauc's line is fitted where α is 100,000 to 400,000 per cm. The index is at 1550 nm, from that spectrum alone. The index leaves out the defects' absorption, below the Tauc gap or under 0.25 eV in r²SCAN. A nearly gapless cell's index can be a fifth from the others'.", "check_against_measurements": {"summary": "Against measurements on chalcogenide films and glasses, this method's mean error, and its root-mean-square error in a change, were: density 3% low and 4% (32 cases, and 1 with no value); Young's modulus 14% low and 20% (32 cases); index 7% high and 11% (18 cases); dielectric constant κ 4% high and 24% (8 cases, and 2 with no value); Tauc gap 22% low and 29% (27 cases). Over amorphous materials of all sorts, they were 1% high and 2% for 50 bond lengths, and 1% high and 13% for 53 coordination numbers. Between like materials the Tauc gap did no better than predicting no change. There were too few cases to judge dielectric constant κ. No formation energy or thermal conductivity was compared.", "properties": {"density": {"bar": "met", "least_change_taken_as_resolved": "10%"}, "Young's modulus": {"bar": "missed, with an error in a change of 20%, against a bar of 13% and 44% for predicting no change", "least_change_taken_as_resolved": "22%"}, "refractive index": {"bar": "missed, with an error in a change of 11%, against a bar of 3.5% and 22% for predicting no change", "least_change_taken_as_resolved": "13%"}, "mean bond length": {"bar": "missed, with an error in a change of 2.7% among films, against a bar of 2% and 22% for predicting no change", "least_change_taken_as_resolved": "4%"}, "mean coordination number": {"bar": "missed, with an error in a change of 13% (15% among films), against a bar of 10% and 69% for predicting no change", "least_change_taken_as_resolved": "17%"}}, "failed": {"Tauc gap, between like materials": "an error in a change of 29%, against a bar of 9% and 24% for predicting no change"}}, "atoms_in_the_cell": {"As": 12, "Ge": 38, "S": 23, "Se": 22}, "density_g_per_cm3": 4.2, "youngs_modulus_gpa": 31.563, "mean_coordination": 2.926, "mean_bond_length_angstrom": 2.389, "formation_energy_ev_per_atom": -0.144, "static_dielectric_constant": 14.291, "refractive_index": 3.047, "tauc_gap_ev": 1.155, "bulk_modulus_gpa": 22.549, "shear_modulus_gpa": 12.459, "electronic_dielectric_constant": 8.739, "hse06_gap_between_levels_at_gamma_ev": 1.375, "failures": [], "structure_from_the_learned_potential": {"cubic_cell_side_angstrom": 13.371, "positions_angstrom": {"As": [[11.081, 5.425, 5.423], [6.086, 10.15, 0.506], [2.792, 9.836, 2.383], [11.859, 2.063, 1.039], [0.4, 4.437, 3.672], [7.745, 7.531, 13.107], [11.462, 8.432, 7.771], [12.967, 3.845, 5.976], [1.599, 7.145, 5.254], [0.239, 2.082, 2.807], [9.53, 9.559, 6.703], [11.66, 5.624, 3.021]], "Ge": [[6.441, 1.681, 1.519], [10.504, 3.607, 2.303], [12.796, 10.557, 4.862], [10.348, 3.883, 8.994], [2.417, 10.823, 11.11], [11.579, 13.353, 6.156], [7.687, 11.94, 0.238], [2.242, 2.555, 10.591], [1.195, 11.457, 3.403], [8.922, 5.325, 12.507], [4.045, 11.454, 0.95], [9.422, 7.892, 4.707], [12.925, 3.233, 12.515], [3.992, 0.934, 4.6], [5.064, 11.238, 8.111], [1.874, 9.221, 8.124], [4.744, 5.604, 0.149], [11.805, 6.749, 11.073], [9.783, 9.058, 12.762], [7.287, 10.911, 3.854], [11.97, 2.484, 10.294], [4.708, 8.557, 5.151], [13.193, 10.33, 0.302], [3.871, 4.599, 6.169], [7.487, 5.315, 3.324], [9.433, 1.781, 12.436], [5.635, 12.885, 6.195], [12.509, 7.384, 5.805], [4.872, 2.416, 8.191], [7.787, 8.03, 7.502], [12.095, 1.944, 4.769], [7.94, 4.806, 7.047], [4.361, 4.132, 3.654], [13.067, 10.209, 7.299], [5.7, 9.784, 11.497], [2.948, 2.894, 1.397], [10.236, 12.484, 9.076], [1.115, 5.211, 12.268]], "S": [[12.036, 8.642, 3.982], [8.704, 3.679, 10.921], [5.068, 10.728, 4.201], [10.55, 8.547, 10.715], [11.105, 5.608, 12.892], [10.955, 11.83, 4.651], [3.353, 12.363, 12.376], [8.433, 6.328, 8.778], [6.47, 3.344, 4.092], [2.644, 4.75, 10.688], [10.941, 0.507, 10.975], [0.475, 7.3, 11.731], [12.099, 5.462, 9.338], [3.132, 2.459, 6.767], [9.306, 11.205, 12.274], [11.395, 9.102, 0.915], [12.529, 12.323, 8.003], [4.94, 3.223, 0.191], [7.224, 6.741, 5.701], [2.423, 9.287, 5.763], [6.959, 7.969, 11.067], [1.347, 8.861, 1.018], [8.183, 9.035, 3.113]], "Se": [[4.292, 0.241, 2.017], [7.837, 11.953, 5.887], [3.564, 8.776, 11.249], [7.113, 0.609, 12.469], [0.089, 12.376, 1.472], [5.245, 6.259, 2.572], [4.282, 1.459, 10.233], [5.382, 8.842, 7.67], [9.785, 2.269, 4.112], [9.911, 0.983, 7.476], [1.502, 1.75, 12.693], [2.183, 5.946, 7.202], [5.438, 4.755, 8.073], [8.377, 3.968, 1.087], [6.415, 11.539, 10.031], [2.681, 11.579, 8.776], [2.308, 5.463, 0.969], [1.925, 13.024, 5.044], [0.57, 1.943, 9.039], [6.744, 1.221, 7.581], [0.051, 10.757, 11.305], [8.164, 12.667, 2.434]]}}, "structure_relaxed_by_dft": {"cubic_cell_side_angstrom": 13.435, "positions_angstrom": {"As": [[11.182, 5.425, 5.513], [6.069, 10.285, 0.552], [2.813, 10.002, 2.33], [11.804, 2.123, 1.031], [0.355, 4.426, 3.64], [7.932, 7.822, 13.402], [11.618, 8.538, 7.802], [13.069, 3.824, 5.981], [1.591, 7.095, 5.302], [0.075, 2.068, 2.816], [9.621, 9.548, 6.752], [11.651, 5.64, 3.067]], "Ge": [[6.512, 1.736, 1.474], [10.427, 3.664, 2.308], [12.914, 10.622, 4.818], [10.592, 3.522, 8.826], [2.429, 10.9, 11.101], [11.565, 13.407, 6.207], [7.731, 12.028, 0.273], [2.331, 2.58, 10.772], [1.188, 11.585, 3.316], [8.554, 5.459, 12.382], [4.048, 11.629, 0.875], [9.434, 7.859, 4.777], [12.927, 3.337, 12.593], [3.997, 0.929, 4.622], [5.147, 11.27, 8.15], [1.986, 9.217, 8.102], [4.76, 5.652, 0.134], [11.712, 6.704, 11.088], [9.857, 9.183, 12.774], [7.292, 10.97, 3.935], [12.186, 2.37, 10.366], [4.821, 8.575, 5.144], [13.278, 10.417, 0.198], [3.916, 4.783, 6.306], [7.462, 5.224, 3.321], [9.5, 1.907, 12.147], [5.663, 13.02, 6.297], [12.595, 7.43, 5.823], [4.912, 2.472, 8.284], [7.889, 8.012, 7.595], [12.028, 1.955, 4.801], [7.978, 4.779, 7.287], [4.264, 4.306, 3.739], [13.239, 10.282, 7.25], [5.756, 9.845, 11.597], [2.96, 2.948, 1.419], [10.626, 12.397, 9.301], [1.049, 5.29, 12.359]], "S": [[12.204, 8.674, 3.96], [8.785, 3.087, 10.271], [5.064, 10.796, 4.274], [10.586, 8.616, 10.729], [10.881, 5.533, 12.801], [10.996, 11.827, 4.73], [3.239, 12.503, 12.389], [8.517, 6.372, 8.926], [6.308, 3.333, 4.132], [2.602, 4.797, 10.788], [11.271, 0.387, 11.145], [0.325, 7.316, 11.813], [12.02, 5.506, 9.299], [3.264, 2.517, 6.745], [9.35, 11.34, 12.326], [11.506, 9.186, 0.829], [12.783, 12.427, 7.934], [4.94, 3.255, 0.188], [7.354, 6.665, 5.822], [2.501, 9.237, 5.725], [7.021, 8.031, 11.334], [1.424, 9.003, 0.909], [8.133, 9.037, 3.26]], "Se": [[4.311, 0.284, 2.011], [7.874, 12.089, 5.928], [3.601, 8.864, 11.276], [7.164, 0.631, 12.574], [13.429, 12.459, 1.393], [5.271, 6.307, 2.573], [4.377, 1.515, 10.358], [5.433, 8.853, 7.71], [9.728, 2.326, 4.166], [9.938, 0.779, 7.712], [1.484, 1.835, 12.87], [2.043, 5.934, 7.324], [5.447, 4.813, 8.291], [8.341, 4.03, 1.112], [6.442, 11.601, 10.11], [2.742, 11.624, 8.759], [2.317, 5.525, 0.951], [1.894, 13.113, 5.017], [0.769, 1.811, 9.199], [6.784, 1.23, 7.722], [0.055, 10.778, 11.243], [8.21, 12.694, 2.501]]}}, "run_times": ["melt and quench on a learned NEP in LAMMPS, and an anneal on PET-MAD-S 1.6, 6 runs (95 to 101 atoms): 1,021 to 1,389 s each on 4 vCPUs (AMD EPYC).", "r²SCAN+rVV10 relaxation in VASP, 6 runs (95 to 101 atoms): 369 to 1,253 s each on 16 vCPUs (AMD EPYC, Intel Xeon).", "r²SCAN response to a field in VASP, 4 runs (95 to 101 atoms): 1,661 to 2,906 s each on 16 vCPUs (AMD EPYC).", "r²SCAN+rVV10 force constants in VASP, 4 runs (95 to 101 atoms): 518 to 826 s each on 16 vCPUs (AMD EPYC).", "r²SCAN+rVV10 elastic constants in VASP, 6 runs (95 to 101 atoms): 789 to 1,938 s each on 16 vCPUs (AMD EPYC).", "HSE06 levels in VASP, 4 runs (95 to 101 atoms): 177 to 465 s each on 16 vCPUs (AMD EPYC).", "r²SCAN optical spectrum in VASP, 4 runs (95 to 101 atoms): 468 to 664 s each on 16 vCPUs (AMD EPYC)."]}